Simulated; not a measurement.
{"formula": "LaNi", "space_group": "Cmcm", "property": "electric field gradients and quadrupole couplings", "method": {"name": "r²SCAN", "program": "our DFT code", "known_error": "In our tests on 74 crystals, 83 quadrupole couplings of various elements lay typically 10% from the measured ones, and within 25% four times in five, though small ones can be far off."}, "notes": ["The gradients are for atoms at rest. Vzz is the tensor's principal value of largest size. A coupling is the size of eQVzz/h, for the isotope's tabulated quadrupole moment Q (Stone, IAEA, INDC(NDS)-0833, 2021).", "The gradient at Ni is less sure than the known error says. In our repeats of gradients over 0.3 × 10²¹ V/m² that passed our other checks, our DFT code's and VASP's sizes differed by over a quarter at 17 of 48 sites of Ni and 12 of 44 of Ir, against 4% of all others."], "caution": "Some of these results are doubtful; see the notes after them.", "structure": {"cell": {"a": 3.82, "b": 11.039, "c": 4.315}, "sites": [["La", "4c", 0, 0.1327, 0.25], ["Ni", "4c", 0, 0.4273, 0.25]], "relaxed_in": "r²SCAN", "starting_structure": "a calculated one from the Materials Project"}, "values": {"sites": {"La": {"Vzz_1e21_V_per_m2": -2.88, "asymmetry": 0.54, "Vzz_axis": "along c", "isotope": "139La", "quadrupole_coupling_size_MHz": 14.3, "highest_NQR_line_MHz": 2.98}, "Ni": {"Vzz_1e21_V_per_m2": 3.84, "asymmetry": 0.12, "isotope": "61Ni", "quadrupole_coupling_size_MHz": 15.0, "highest_NQR_line_MHz": 7.54}}}, "ground_state": {"method": "r²SCAN", "program": "our DFT code", "energy_above_hull_meV_per_atom": 0, "magnetic_order": "none"}, "notes_on_the_results": {"notes": ["At Ni, a coarser mesh of k-points may change the gradient by up to a quarter, or by 0.04 × 10²¹ V/m² where it is small."]}, "run_times": {"this_property": ["Our DFT code, r²SCAN single point with electric field gradients, 2 runs (4 atoms): 20 s (4,680 k-points) and 55 s (11,172 k-points) on 16 vCPUs."]}}